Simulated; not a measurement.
{"formula": "WOCl4", "space_group": "I4", "property": "relaxed structure and ground state", "method": {"name": "LDA", "program": "dft", "in_general": "The crystal is relaxed with density functional theory in a plane-wave PAW code, using LDA, the local density approximation, with spin. DFT starts from a learned potential's guess (PET-MAD or PET-OMat) where that lies near the starting structure, and from the starting structure too where the guess goes far. A few collinear magnetic orders are tried wherever a moment survives, and the relaxation keeps the starting symmetry unless such an order lowers it. All this is at 0 K, for perfectly ordered crystals, without zero-point energy, spin–orbit coupling, a Hubbard U or long-range dispersion forces.", "caveats": ["Its PAW files were made for PBE, and in tests two programs' LDA formation energies typically differed by 0.01 eV per atom, and by 0.02 in oxides."]}, "values": {"volume_Å3_per_atom": 21.17, "density_g_per_cm3": 4.47, "formation_energy_eV_per_atom": -1.437, "band_gap_eV": 1.8, "least_direct_gap_eV": 1.82, "magnetic_order": "none"}, "structure": {"cell": {"a": 8.16, "c": 3.815}, "sites": [["W", "2a", 0, 0, 0], ["O", "2a", 0, 0, 0.4598], ["Cl", "8c", 0.075, 0.7327, 0.9379]], "relaxed_in": "LDA", "starting_structure": "a measured one from the Crystallography Open Database", "before_relaxation": {"space_group": "I4", "cell": {"a": 8.48, "c": 3.995}, "sites": [["W", "2a", 0, 0, 0], ["O", "2a", 0, 0, 0.455], ["Cl", "8c", 0.0669, 0.7416, 0.9211]]}}, "measured": ["Measured at an unlisted temperature: a = 8.480 Å and c = 3.995 Å (Hess and Hartung, Zeitschrift für anorganische und allgemeine Chemie 344, 157, 1966; COD 1537407). The relaxed volume is 11.6% smaller. In the measured cell, the relaxed fractional coordinates put every atom within 0.11 Å of its measured place."], "notes_on_the_results": {"notes": ["Relaxed WOCl₄: space group I4, 6 atoms in the primitive cell, 21.17 Å³ per atom, 4.47 g/cm³", "Neighbours: W has 2 O at 1.75 and 2.06 Å (180° apart) and 4 Cl at 2.28 Å [WO₂Cl₄ octahedron, uneven bonds, angles 84 to 96°]. O has 2 W at 1.75 and 2.06 Å (180° apart). Cl has 1 W at 2.28 Å. The shortest W–W distance is 3.81 Å.", "The strongest bonds, judged by their lengths, form chains, and the shortest contact between those is Cl–Cl at 3.41 Å.", "Formation energy: −1.437 eV per atom, from bcc W (space group Im-3m), O₂ molecules and Cl₂ molecules.", "Magnetism: no moments survive from a start with parallel spins.", "Band gap (LDA): 1.80 eV, indirect, from a point near k = (0.64, 0, 0.01) to Γ. The least direct gap is 1.82 eV, at Γ. Here k is in the reciprocal axes of the conventional cell."]}, "run_times": {"this_calculation": ["LDA single point (6 atoms, 81 k-points, spin-polarised): 4 s on 4 vCPUs (AMD EPYC).", "LDA relaxation, 2 runs (6 atoms): 8 s (320 k-points, 2 steps) and 13 s (81 k-points, 12 steps) on 4 vCPUs (AMD EPYC).", "LDA single point with band energies, 3 runs (6 atoms, 81 k-points): from 2 s (bands at 18 k-points) to 4 s (bands at 80 k-points) on 4 vCPUs (AMD EPYC), summing to 8 s.", "Together these used 2.2 vCPU-minutes."]}}